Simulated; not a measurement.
{"formula": "YB6", "space_group": "Pm-3m", "property": "sound speeds, the Debye temperature, and rough estimates of the thermal conductivity", "method": {"name": "Christoffel's equation for sound, starting from the crystal as relaxed in optB86b-vdW", "program": "VASP 6.6.1", "run_in": "optB86b-vdW", "by_quantity": ["Debye temperature, longitudinal speed of sound, transverse speed of sound: optB86b-vdW, from the elastic constants"], "in_general": "The elastic constants, from strained cells in the ground state's own method, give the speeds and the Debye temperature. Cahill's model gives the conductivity of a glass, and Slack's formula a rough one for the crystal, with no scattering calculated and the anharmonicity guessed from Poisson's ratio. In our test on 51 measured crystals, with r²SCAN's elastic constants, Slack's was typically off by a factor of 2.6, either way. The ground state's own program gives the stresses. Our own scripts fit the elastic constants to them, and apply the published formulas."}, "values": {"longitudinal_sound_speed_of_a_polycrystal_in_km/s": 8.53, "shear_sound_speed_of_a_polycrystal_in_km/s": 4.51, "Debye_mean_of_the_sound_speeds_in_km/s": 4.5, "highest_sound_speed_in_any_direction_in_km/s": 11.06, "lowest_sound_speed_in_any_direction_in_km/s": 2.89, "acoustic_impedance_of_a_polycrystal_in_MRayl": 31.8, "Debye_temperature_from_the_elastic_constants_in_K": 626, "least_lattice_thermal_conductivity_at_300_K_by_Cahill's_model_in_W/(m_K)": 1.52, "lattice_thermal_conductivity_at_300_K_by_Slack's_formula_in_W/(m_K)": null}, "structure": {"cell": {"a": 4.094}, "sites": [["Y", "1a", 0, 0, 0], ["B", "6f", 0.1985, 0.5, 0.5]], "relaxed_in": "optB86b-vdW", "starting_structure": "a calculated one from the Materials Project"}, "notes_on_the_results": {"notes": ["Sound, from the elastic constants by VASP's optB86b-vdW: in a polycrystal 8.53 km/s lengthwise and 4.51 in shear, from a bulk modulus of 170 GPa, a shear modulus of 75.7 GPa and a density of 3.72 g/cm³. Its acoustic impedance is 31.8 MRayl.", "The three waves' speeds in km/s are 11.06, 2.89 and 2.89 along a. Over all directions they range from 2.89 to 11.06.", "Debye temperature: 626 K, from a mean speed of 4.50 km/s, which is over the single crystal's directions and weights the slowest waves most.", "Cahill's model gives 1.52 W/(m K) at 300 K for the conductivity that its lattice would have as a glass, which is roughly the least that it could have.", "In optB86b-vdW it is a metal, whose electrons carry and scatter heat, so Slack's estimate is left out."]}, "run_times": {"this_calculation": ["The learned potential PET-OMat, finite-difference Hessian to precondition DFT's relaxation, 2 runs (7 atoms): 5 to 6 s each on 4 vCPUs (AMD EPYC).", "VASP, optB86b-vdW relaxation in a fixed cell for the elastic constants, 2 runs (7 atoms, 17×17×17 k-mesh, 3 steps): 4.5 to 13 min each on 16 vCPUs (AMD EPYC).", "Together these used 4.6 vCPU-hours."]}}